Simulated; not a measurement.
{"material": "amorphous SiO₂/largely crystalline HfO₂ with an oxide layer of 50% Al and 50% Na", "family": "dipole layers between amorphous silica and largely crystalline hafnia", "design": {"dopant": "Na", "codopant": "Al", "share": 50}, "added_cations_1e14_per_cm2": {"Al": 3.63, "Na": 3.63}, "method": "Learned potentials made this structure. NEP89 quenched the two films, and PET-MAD relaxed them, and then, with every mass set to 25 u, melted the middle of the stack at 5000 K, held it at 3200 K for 4.5 ps, cooled it to 1400 K in 9 ps and then to 100 K, and relaxed it. r²SCAN at 500 eV (PAW, Γ point, dipole correction) then relaxed it for up to 12 steps, towards 0.12 eV/Å. Atoms tagged 0 stayed where the potentials put them, and those tagged 2 moved as one body. The undoped stacks' and crystalline oxides' values were calculated beforehand in the DFT code, with the same PAW files. A threshold shift is the vacuum step of a blank, which is the same stack with a layer of HfO₂, less this stack's.", "check_against_measurements": "This method missed its check: for six elements, differences between mean shifts were 0.32 V off, where 0.25 was allowed and predicting no change gives 0.44. That supports a large change's direction, and not its size. The other quantities are unchecked. Measured with Al alone, in other stacks: +40 mV for each 10¹⁴/cm² (Suarez-Segovia et al., IEEE Electron Device Letters), and +0.12 V for 0.56 nm of its oxide (Zheng et al., IEEE Transactions on Electron Devices, 2022). No measured shift was compared for Na.", "limits": "There is no silicon channel, gate metal or fixed charge, and the layer was put at the interface by hand. The potentials have no explicit long-range electrostatics. PET-MAD's energies favour large dipoles more than r²SCAN's do, so it probably exaggerates differences between layers. The slab's free faces can set its gap. The melt's height is fixed by an assumed volume for each oxide, which the added thickness mostly repeats.", "note": "This is one small glass. Its step scatters from glass to glass by 0.6 to 1.2 V, depending on the layer, so only the mean of many is a prediction. A state's shares are as the DFT code divides it among the atoms, and another division would give other shares.", "zero_of_the_shifts": "The blank only adds HfO₂ to HfO₂, which should shift nothing, yet its vacuum step lies 0.26 ± 0.05 V from that of the stack with no layer, for an unknown cause. So the zero of these shifts is unsure by about that much, and those from the blank were mostly more negative than the measured ones.", "threshold_shift_of_all_cells_V": {"mean": -0.811, "standard_error": 0.077, "cells": 125, "mean_from_the_stack_with_no_layer": -0.545}, "r2SCAN": {"vacuum_step_hafnia_less_silica_eV": 1.321, "slab_gap_eV": 2.884, "highest_filled_state_shares": {"O": 0.95, "Si": 0.0, "Hf": 0.04, "Na": 0.0, "Al": 0.0}, "lowest_empty_state_shares": {"O": 0.69, "Si": 0.23, "Hf": 0.01, "Na": 0.07, "Al": 0.0}, "threshold_shift_V": -2.703, "largest_force_left_eV_per_angstrom": 0.106, "dopants": {"Al": {"effective_coordination_number": 4.13, "oxygen_bond_angstrom": 1.794, "share_of_its_oxygens_on_Si": 0.23, "share_of_its_oxygens_on_Hf": 0.85}, "Na": {"effective_coordination_number": 3.71, "oxygen_bond_angstrom": 2.347, "share_of_its_oxygens_on_Si": 0.31, "share_of_its_oxygens_on_Hf": 0.69}}, "Si_O_Si_bridges": 44, "oxygens_on_one_Si": 8, "O_O_bonds": 0}, "structure_from_the_learned_potentials": {"cell_angstrom": [10.5, 10.5, 28.0], "elements": "O O O O O O O O Si O Si O O O Si O Si O O Si O Si O O Si Si Si O O O Si O O O Si O Si O O O Si O O O O O O O O Si Si Si Si O Si O O O O Si O O Si O Si O Si O O O Si Si Hf O O Hf Hf O O O O Hf O O O O O Hf O Hf O O O O Hf O O Hf O Hf O Hf O O O O O O Hf O O O O Hf Hf Hf O Hf O O Hf O O O Hf O Hf O O O Hf Hf O O Hf O Hf O O O Hf O Hf O Na Na Al O Al O O O Na Al O Na O O O Al", "tags": "0010101011011011001010000001111001010101011010001010001011110011101010112121222212122121111211212112121222112222121121221121221221221121111212111111111111111111", "positions_angstrom": [[5.346, 7.885, 5.33], [6.791, 5.822, 5.731], [4.158, 2.382, 9.674], [0.037, 2.566, 6.546], [7.525, 6.126, 12.211], [3.437, 4.273, 7.965], [7.992, 7.501, 14.453], [1.665, 0.792, 5.578], [3.001, 9.428, 10.448], [7.678, 1.922, 9.93], [1.586, 2.216, 6.34], [7.209, 4.977, 9.663], [10.409, 8.256, 10.918], [2.336, 8.826, 7.076], [7.844, 0.408, 9.342], [0.029, 3.144, 11.625], [7.77, 0.373, 6.179], [4.191, 5.452, 5.706], [7.586, 3.649, 11.834], [1.474, 7.513, 7.553], [5.766, 1.634, 11.707], [8.383, 5.905, 6.0], [7.542, 0.557, 7.774], [5.347, 9.317, 7.526], [9.937, 8.491, 5.79], [5.214, 8.133, 8.641], [2.143, 9.734, 5.715], [2.909, 3.981, 14.774], [5.294, 4.788, 11.498], [3.84, 8.657, 9.32], [0.094, 9.847, 10.512], [5.153, 6.782, 7.726], [8.458, 3.424, 7.865], [10.383, 1.921, 13.931], [2.932, 2.97, 8.78], [3.451, 0.344, 11.107], [5.375, 6.476, 6.129], [1.545, 9.878, 9.76], [8.534, 5.994, 7.625], [2.404, 8.146, 11.432], [9.028, 3.075, 6.367], [8.475, 1.384, 12.327], [9.863, 4.74, 9.607], [8.937, 9.77, 5.88], [1.041, 5.713, 11.249], [9.098, 7.178, 5.253], [3.725, 9.862, 5.274], [1.899, 6.135, 6.773], [9.318, 10.296, 9.606], [8.52, 4.809, 8.736], [6.85, 4.981, 11.286], [2.922, 4.879, 6.534], [5.168, 9.394, 5.898], [10.449, 7.977, 7.244], [6.307, 8.89, 11.035], [0.84, 8.941, 5.011], [6.277, 7.77, 9.809], [0.254, 0.417, 11.732], [7.383, 8.921, 12.176], [10.067, 1.757, 12.35], [6.382, 10.398, 5.465], [2.355, 1.893, 7.726], [1.173, 7.24, 10.694], [1.745, 3.533, 9.743], [7.296, 2.122, 11.518], [8.192, 1.866, 5.671], [4.193, 1.781, 11.252], [2.261, 3.598, 5.742], [1.552, 7.119, 9.121], [8.988, 4.465, 5.516], [0.57, 4.269, 10.583], [7.582, 6.046, 13.861], [3.912, 2.405, 22.564], [4.816, 8.847, 11.681], [2.623, 4.158, 22.934], [6.135, 9.282, 18.55], [1.247, 4.157, 21.464], [0.124, 9.407, 21.167], [7.904, 5.9, 20.973], [7.899, 9.402, 20.973], [0.025, 2.187, 16.429], [3.909, 9.405, 22.564], [4.218, 9.066, 18.638], [5.378, 5.906, 21.166], [5.063, 7.655, 22.985], [6.689, 4.136, 19.418], [2.651, 9.405, 20.981], [3.564, 4.51, 16.728], [3.486, 2.749, 12.299], [6.944, 4.122, 15.874], [6.679, 6.068, 16.876], [7.869, 7.654, 22.925], [5.276, 3.701, 17.004], [1.122, 6.379, 16.48], [1.246, 7.658, 21.466], [2.077, 8.993, 16.882], [2.618, 0.655, 22.936], [4.46, 4.26, 13.317], [1.408, 7.724, 19.322], [3.914, 5.905, 22.562], [6.53, 0.697, 19.112], [6.498, 4.156, 21.459], [2.23, 8.392, 14.485], [10.309, 7.658, 22.989], [5.065, 4.156, 22.986], [2.621, 7.658, 22.937], [9.332, 1.71, 18.726], [0.701, 4.125, 19.243], [9.157, 9.405, 22.557], [2.654, 5.909, 20.98], [0.127, 2.407, 21.168], [5.373, 9.407, 21.169], [2.313, 2.901, 17.076], [9.159, 2.406, 22.557], [1.621, 2.468, 15.206], [2.344, 9.405, 18.856], [5.06, 0.656, 22.988], [0.638, 2.334, 18.395], [7.867, 0.658, 22.922], [10.308, 0.656, 22.986], [0.875, 5.98, 18.444], [6.303, 8.729, 16.725], [7.87, 4.158, 22.934], [6.55, 7.494, 19.322], [6.49, 0.657, 21.456], [7.901, 2.414, 20.974], [9.046, 1.014, 15.383], [0.13, 5.908, 21.173], [10.312, 4.154, 22.988], [1.482, 0.665, 19.182], [1.244, 0.657, 21.464], [9.159, 5.904, 22.56], [2.863, 5.427, 18.255], [9.446, 6.533, 18.296], [6.493, 7.657, 21.456], [5.433, 8.379, 14.31], [3.791, 7.941, 13.218], [5.787, 3.22, 14.343], [2.395, 0.727, 14.99], [2.652, 2.403, 20.982], [7.666, 5.786, 18.647], [5.375, 2.407, 21.168], [7.563, 2.436, 18.582], [4.008, 6.673, 16.075], [9.496, 7.487, 16.135], [4.284, 6.584, 19.322], [1.5, 9.793, 15.389], [10.276, 9.966, 15.589], [2.425, 7.425, 16.033], [3.602, 6.101, 13.164], [7.557, 1.987, 16.43], [8.234, 4.132, 17.508], [6.095, 3.084, 8.576], [5.75, 7.227, 15.818], [6.608, 10.169, 10.046], [5.672, 1.128, 15.254], [7.604, 10.445, 14.583], [6.042, 5.782, 14.458], [8.401, 4.857, 14.555], [7.129, 8.94, 13.902]]}, "structure_after_r2SCAN": {"cell_angstrom": [10.5, 10.5, 28.0], "elements": "O O O O O O O O Si O Si O O O Si O Si O O Si O Si O O Si Si Si O O O Si O O O Si O Si O O O Si O O O O O O O O Si Si Si Si O Si O O O O Si O O Si O Si O Si O O O Si Si Hf O O Hf Hf O O O O Hf O O O O O Hf O Hf O O O O Hf O O Hf O Hf O Hf O O O O O O Hf O O O O Hf Hf Hf O Hf O O Hf O O O Hf O Hf O O O Hf Hf O O Hf O Hf O O O Hf O Hf O Na Na Al O Al O O O Na Al O Na O O O Al", "tags": "0010101011011011001010000001111001010101011010001010001011110011101010112121222212122121111211212112121222112222121121221121221221221121111212111111111111111111", "positions_angstrom": [[5.346, 7.885, 5.33], [6.791, 5.822, 5.731], [4.158, 2.388, 9.666], [0.037, 2.566, 6.546], [7.56, 6.076, 12.242], [3.437, 4.273, 7.965], [8.036, 7.449, 14.465], [1.665, 0.792, 5.578], [3.096, 9.37, 10.528], [7.739, 1.894, 9.926], [1.586, 2.216, 6.34], [7.226, 4.98, 9.677], [10.423, 8.23, 10.92], [2.336, 8.826, 7.076], [7.893, 0.384, 9.341], [0.032, 3.1, 11.624], [7.77, 0.373, 6.179], [4.191, 5.452, 5.706], [7.663, 3.611, 11.806], [1.474, 7.513, 7.553], [5.792, 1.623, 11.648], [8.383, 5.905, 6.0], [7.542, 0.557, 7.774], [5.347, 9.317, 7.526], [9.937, 8.491, 5.79], [5.214, 8.133, 8.641], [2.143, 9.734, 5.715], [2.973, 3.898, 14.804], [5.34, 4.698, 11.517], [3.831, 8.624, 9.3], [0.144, 9.819, 10.513], [5.153, 6.782, 7.726], [8.458, 3.424, 7.865], [10.393, 1.857, 13.951], [2.932, 2.97, 8.78], [3.456, 0.363, 11.095], [5.375, 6.476, 6.129], [1.611, 9.815, 9.812], [8.534, 5.994, 7.625], [2.424, 8.076, 11.459], [9.028, 3.075, 6.367], [8.49, 1.323, 12.319], [9.872, 4.717, 9.59], [8.937, 9.77, 5.88], [1.034, 5.682, 11.241], [9.098, 7.178, 5.253], [3.725, 9.862, 5.274], [1.899, 6.135, 6.773], [9.378, 10.269, 9.567], [8.52, 4.809, 8.736], [6.886, 4.939, 11.315], [2.922, 4.879, 6.534], [5.168, 9.394, 5.898], [10.449, 7.977, 7.244], [6.274, 8.892, 11.043], [0.84, 8.941, 5.011], [6.259, 7.768, 9.82], [0.272, 0.389, 11.732], [7.31, 8.87, 12.211], [10.077, 1.716, 12.373], [6.382, 10.398, 5.465], [2.355, 1.893, 7.726], [1.187, 7.213, 10.698], [1.732, 3.514, 9.73], [7.332, 2.09, 11.515], [8.192, 1.866, 5.671], [4.207, 1.785, 11.248], [2.261, 3.598, 5.742], [1.547, 7.097, 9.113], [8.988, 4.465, 5.516], [0.562, 4.238, 10.589], [7.608, 5.989, 13.899], [3.927, 2.316, 22.611], [4.736, 8.878, 11.633], [2.638, 4.069, 22.981], [6.151, 9.193, 18.604], [1.262, 4.067, 21.511], [0.14, 9.318, 21.214], [7.92, 5.811, 21.02], [7.914, 9.312, 21.02], [0.061, 2.092, 16.463], [3.924, 9.316, 22.612], [4.236, 8.99, 18.67], [5.393, 5.816, 21.213], [5.078, 7.566, 23.032], [6.702, 4.054, 19.456], [2.666, 9.316, 21.028], [3.57, 4.448, 16.778], [3.515, 2.736, 12.309], [7.017, 4.04, 15.946], [6.747, 5.991, 16.901], [7.884, 7.564, 22.972], [5.292, 3.644, 16.966], [1.18, 6.261, 16.537], [1.261, 7.568, 21.513], [2.087, 8.908, 16.939], [2.633, 0.566, 22.983], [4.516, 4.199, 13.384], [1.428, 7.637, 19.366], [3.93, 5.816, 22.609], [6.558, 0.607, 19.151], [6.513, 4.067, 21.506], [2.26, 8.311, 14.542], [10.324, 7.568, 23.036], [5.08, 4.066, 23.034], [2.636, 7.569, 22.984], [9.372, 1.595, 18.752], [0.724, 4.03, 19.287], [9.172, 9.316, 22.604], [2.67, 5.82, 21.028], [0.142, 2.318, 21.215], [5.388, 9.318, 21.216], [2.325, 2.839, 17.106], [9.174, 2.317, 22.604], [1.647, 2.405, 15.248], [2.363, 9.319, 18.932], [5.076, 0.567, 23.036], [0.673, 2.24, 18.449], [7.883, 0.568, 22.969], [10.323, 0.567, 23.033], [0.91, 5.888, 18.521], [6.314, 8.653, 16.765], [7.886, 4.069, 22.982], [6.56, 7.4, 19.357], [6.506, 0.568, 21.504], [7.916, 2.325, 21.021], [9.086, 0.932, 15.452], [0.145, 5.819, 21.22], [10.327, 4.065, 23.035], [1.502, 0.576, 19.215], [1.259, 0.567, 21.511], [9.174, 5.815, 22.607], [2.902, 5.348, 18.318], [9.48, 6.43, 18.342], [6.508, 7.568, 21.503], [5.456, 8.323, 14.325], [3.799, 7.89, 13.272], [5.878, 3.15, 14.322], [2.39, 0.655, 15.038], [2.668, 2.314, 21.029], [7.696, 5.705, 18.718], [5.39, 2.318, 21.215], [7.601, 2.34, 18.687], [4.038, 6.6, 16.112], [9.542, 7.347, 16.181], [4.291, 6.5, 19.407], [1.515, 9.711, 15.458], [10.288, 9.86, 15.619], [2.453, 7.348, 16.106], [3.663, 6.061, 13.166], [7.599, 1.915, 16.474], [8.274, 4.037, 17.58], [6.108, 3.092, 8.702], [5.775, 7.144, 15.872], [6.659, 10.142, 10.046], [5.732, 1.07, 15.359], [7.646, 10.4, 14.591], [6.063, 5.741, 14.476], [8.428, 4.797, 14.579], [7.152, 8.885, 13.951]]}, "run_times": ["melt and quench of 2 cells with the learned potential PET-MAD, 64 runs (160 atoms): 2,497 to 6,176 s each on 4 vCPUs (AMD EPYC, Intel Xeon).", "r²SCAN relaxation, 125 runs (160 atoms): 102 to 936 s each on 16 vCPUs (AMD EPYC, Intel Xeon).", "HSE06 single point, 4 runs (160 atoms): 386 to 855 s each on 16 vCPUs (AMD EPYC, Intel Xeon)."]}